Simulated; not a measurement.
{"formula": "K5NpO4(O2)2", "space_group": "I-4", "property": "refractive index and optical absorption", "method": {"name": "r²SCAN with spin–orbit coupling, by independent particles, with the shift that would give HSE06's gap without the coupling, and without excitons, local fields or phonons", "program": "dft", "known_error": "In our tests it missed 15 measured gaps of compounds of Tl, Pb or Bi by 0.4 eV on average, mostly too low, and eight refractive indices were 4% too high."}, "notes": ["Each transition is smeared by 0.1 eV, which limits how well an onset is placed.", "The remaining notes are on the crystal's structure and ground state.", "Where empty 5f levels set the gap, that in r²SCAN can be far narrower than a hybrid functional's, and we haven't tested it against measurement.", "With spin–orbit coupling a gap in r²SCAN is usually too narrow, so it needn't be nearer the real one than the gap without."], "structure": {"cell": {"a": 7.572, "c": 8.038}, "sites": [["K", "2a", 0, 0, 0], ["K", "8g", 0.0995, 0.2229, 0.6466], ["Np", "2c", 0, 0.5, 0.25], ["O", "8g", 0.0313, 0.4094, 0.9716], ["O", "8g", 0.0755, 0.25, 0.2722]], "relaxed_in": "r²SCAN", "starting_structure": "a calculated one from the Alexandria database"}, "values": {"refractive_index_at_long_wavelengths": 1.87, "electronic_permittivity": 3.48, "refractive_index_at_589_nm": 2.01, "refractive_index_at_589_nm_by_polarisation": {"across c": 1.9, "along c": 2.22}, "birefringence_at_long_wavelengths": 0.082, "birefringence_at_589_nm": 0.319, "abbe_number": null, "onset_of_direct_absorption_at_1_per_μm_eV": 2.54, "onset_above_band_gap_eV": 0.01, "onset_of_direct_absorption_at_10_per_μm_eV": 2.66, "direct_absorption_at_589_nm_per_μm": 0, "efficiency_of_an_ideal_solar_cell_0.5_μm_thick_by_direct_absorption_percent": 11.5}, "ground_state": {"method": "r²SCAN", "program": "dft", "energy_above_hull_meV_per_atom": 61, "magnetic_order": "none"}, "notes_on_the_results": {"notes": ["Every transition is moved up by 1.34 eV, which without the coupling would make the least direct gap 2.77 eV, as in HSE06. The coupling narrows r²SCAN's least direct gap by 0.23 eV, to 1.20 eV, which the shift makes 2.54 eV. It narrows r²SCAN's band gap by 0.23 eV, and the same change turns the 2.76 eV in HSE06 into 2.53 eV.", "Some polarisation reaches 1 per μm at 2.54 eV, and at 2.85 eV all of them do, a spread of 0.30 eV. By axis, it is first reached at 2.85 eV across c and 2.54 eV along c.", "Up to 10 eV, the mean ε₂, smoothed by 0.1 eV, has 7 peaks, of which the lowest in energy and the most prominent are 2.6 at 2.8 eV, 2.1 at 4.0 eV, 2.1 at 6.4 eV and 3.6 at 7.9 eV.", "The mean index rises by 0.3572 from 656 to 486 nm, for an Abbe number of 2.8, which doesn't count, since the crystal absorbs at or near those wavelengths.", "Sunlight (AM1.5G) offers 5.8 mA/cm² above the band gap of 2.53 eV, of which a film 500 nm thick on a mirror, with no reflection at its front, absorbs 5.6. With only the radiative loss of a perfect absorber with that gap, a film's efficiency would be 11.5%. That is as uncertain as the absorption near the edge.", "Without the coupling, by the same functional and shift, absorption would reach 1 per μm at 2.77 eV, which is 0.01 eV above its band gap of 2.76 eV; the spread between polarisations would be 0.63 eV; the index at 589 nm would be 2.00; the Abbe number would be 3.9; a film's efficiency would be 6.4%.", "Local fields, which are strong in a molecule or a molecular ion, would lower the index most along its bonds, and can halve the birefringence. With an empty 5f shell, the real absorption can begin far under HSE06's gap. UO₃'s begins about 1 eV under it (Wei et al., Chem. Sci. 16, 6744, 2025), and uranyl salts absorb from 2.5 eV (Skrodzki et al., Sci. Rep. 8, 11629, 2018), though our HSE06 gives UO₂F₂ a gap of 5.0 eV. The shift exceeds the unshifted direct gap with the coupling, so the strength of the absorption near the edge is uncertain. r²SCAN misplaces the f levels of Np, so the transitions from or to them are unreliable."]}, "run_times": {"this_property": ["r²SCAN single point (14 atoms, 45 k-points): 6 s on 4 vCPUs (AMD EPYC).", "HSE06 single point (14 atoms, 4×4×4 k-mesh): 1.9 min on 16 vCPUs (Intel Xeon).", "r²SCAN+SOC single point with band energies (14 atoms, 45 k-points, with a search for the band edges over many further k-points): 83 s on 16 vCPUs (AMD EPYC).", "r²SCAN+SOC single point with independent-particle optics (14 atoms, 4×4×4 k-mesh, 16×16×16 k-mesh for the optics, 120 empty bands): 14 min on 32 vCPUs (AMD EPYC).", "r²SCAN single point with independent-particle optics (14 atoms, 4×4×4 k-mesh, 16×16×16 k-mesh for the optics, 60 empty bands): 5.2 min on 16 vCPUs (Intel Xeon).", "r²SCAN single point with independent-particle optics (14 atoms, 72 k-points, 60 empty bands, k·p interpolation between the k-points): 2.8 min on 4 vCPUs (AMD EPYC).", "Together these used 9.9 vCPU-hours."]}}